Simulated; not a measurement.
{"formula": "C13H19Cl2NO", "space_group": "P-1", "property": "refractive index and optical absorption", "method": {"name": "r²SCAN+rVV10 by independent particles, moved to HSE06's gap, without excitons, local fields, phonons or spin–orbit coupling", "program": "dft", "known_error": "In our tests on three crystals of molecules or rare-gas atoms the refractive index was 6 to 9% too high, partly because their relaxed cells are denser than the measured ones."}, "notes": ["Local fields, which are strong in a molecule or a molecular ion, would lower the index most along its bonds, and can halve the birefringence, though they hardly changed a carbonate's.", "The onsets rest on HSE06's gap, which is too narrow in such crystals, and leave out excitons, which lower a real edge and so take back much of that error, or reverse it. In our two tests, that gap lay 0.3 and 0.4 eV above the measured edge of absorption.", "Coordinates of k are in the reciprocal axes of the conventional cell.", "The remaining notes are on the crystal's structure and ground state.", "In a crystal of molecules, the gap in r²SCAN+rVV10 was typically 35 to 45% narrower than by G₀W₀ in our tests."], "values": {"refractive_index_at_long_wavelengths": 1.7, "electronic_permittivity": 2.87, "refractive_index_at_589_nm": 1.73, "refractive_index_at_589_nm_by_polarisation": {"at 36° from b": 1.57, "at 41° from a": 1.78, "at 54° from c": 1.83}, "birefringence_at_long_wavelengths": 0.222, "birefringence_at_589_nm": 0.255, "abbe_number": 27, "onset_of_direct_absorption_at_1_per_μm_eV": 3.95, "onset_above_band_gap_eV": 0.08, "onset_of_direct_absorption_at_10_per_μm_eV": 4.17, "direct_absorption_at_589_nm_per_μm": 0, "efficiency_of_an_ideal_solar_cell_0.5_μm_thick_by_direct_absorption_percent": 0.0}, "structure": {"cell": {"a": 7.624, "b": 7.918, "c": 11.505, "alpha": 81.37, "beta": 77.85, "gamma": 89.48}, "sites": [["C", "2i", 0.0229, 0.0231, 0.2491], ["C", "2i", 0.0827, 0.1995, 0.5377], ["C", "2i", 0.0963, 0.8072, 0.4012], ["C", "2i", 0.1368, 0.3858, 0.8137], ["C", "2i", 0.1482, 0.92, 0.2949], ["C", "2i", 0.1565, 0.9856, 0.6899], ["C", "2i", 0.2098, 0.0974, 0.5814], ["C", "2i", 0.2347, 0.7483, 0.85], ["C", "2i", 0.2536, 0.832, 0.9586], ["C", "2i", 0.2947, 0.8802, 0.7371], ["C", "2i", 0.3218, 0.469, 0.7639], ["C", "2i", 0.3372, 0.5566, 0.6351], ["C", "2i", 0.468, 0.3375, 0.7717], ["H", "2i", 0.0283, 0.4755, 0.8087], ["H", "2i", 0.0695, 0.1123, 0.1676], ["H", "2i", 0.1198, 0.2869, 0.7604], ["H", "2i", 0.0972, 0.7023, 0.8601], ["H", "2i", 0.1252, 0.3269, 0.9071], ["H", "2i", 0.1927, 0.7255, 0.4373], ["H", "2i", 0.1691, 0.9437, 0.9641], ["H", "2i", 0.2136, 0.7412, 0.0413], ["H", "2i", 0.2302, 0.6478, 0.628], ["H", "2i", 0.2877, 0.9305, 0.2486], ["H", "2i", 0.3479, 0.101, 0.5322], ["H", "2i", 0.3209, 0.4593, 0.5801], ["H", "2i", 0.3331, 0.528, 0.932], ["H", "2i", 0.3931, 0.8727, 0.9493], ["H", "2i", 0.3984, 0.6028, 0.259], ["H", "2i", 0.4536, 0.2415, 0.7152], ["H", "2i", 0.4557, 0.2743, 0.8643], ["H", "2i", 0.467, 0.6218, 0.5992], ["H", "2i", 0.4857, 0.6382, 0.8249], ["O", "2i", 0.4544, 0.9002, 0.6923], ["N", "2i", 0.3523, 0.5975, 0.8444], ["Cl", "2i", 0.1454, 0.336, 0.4025], ["Cl", "2i", 0.2708, 0.3716, 0.0943]], "relaxed_in": "r²SCAN+rVV10", "starting_structure": "a measured one from the Crystallography Open Database"}, "ground_state": {"method": "r²SCAN+rVV10", "program": "dft", "energy_above_hull_meV_per_atom": 141, "magnetic_order": "none"}, "notes_on_the_results": {"notes": ["Every transition is moved up by 0.96 eV, which makes the least direct gap 3.94 eV, as in HSE06. The band gap in HSE06 is 3.87 eV, and without phonons nothing is absorbed between the two.", "The transition across r²SCAN+rVV10's least direct gap, at the zone-boundary point k = (0.5, 0, 0), is weak: its Kane energy 2|p|²/m is 0.10 eV, as a mean over polarisations. The first transition at that point whose mean Kane energy is 1 eV or more lies 0.83 eV higher.", "Some polarisation reaches 1 per μm at 3.94 eV, and at 5.73 eV all of them do, a spread of 1.80 eV. The first polarisation lies at 38° from a and the last at 42° from b, 79° apart. In between, the strongest absorption falls back to 1.5 per μm, at 5.10 eV.", "Up to 11 eV, the mean ε₂, smoothed by 0.1 eV, has 6 peaks, of which the lowest in energy and the most prominent are 0.85 at 4.3 eV, 2.2 at 4.8 eV, 1.5 at 5.6 eV and 2.0 at 6.4 eV.", "The remaining notes are on the crystal's structure and ground state.", "Its volume ends 8% smaller than in the measured structure from which it began. The calculation leaves out thermal and zero-point expansion."]}, "run_times": {"this_property": ["HSE06 single point with band energies (72 atoms, 18 k-points, bands at 6 k-points): 36 s on 32 vCPUs (AMD EPYC).", "r²SCAN+rVV10 single point with independent-particle optics (72 atoms, 32 k-points, 8-point k-mesh for the optics, 263 bands, k·p interpolation between the k-points): 38 s on 16 vCPUs (AMD EPYC).", "r²SCAN+rVV10 single point with independent-particle optics (72 atoms, 32 k-points, 1 k-point for the optics, 99 empty bands): 32 s on 16 vCPUs (AMD EPYC).", "Together these used 38 vCPU-minutes."]}}